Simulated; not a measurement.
{"formula": "TlBiCd2O6", "space_group": "P2_1/c", "property": "orbital make-up of the electronic states", "method": {"name": "r²SCAN, with Löwdin's projections of the states", "program": "our DFT code", "known_error": "In our tests on 61 crystals, our DFT code and VASP agreed within 0.05 eV on a centre and 1 point on a share nine times in ten, but another choice of orbitals often changes a share by 10 to 60% of itself, and typically moves a centre by 0.1 eV, or by 0.3 for an early metal's d and 0.7 for a metal's p."}, "notes": ["Our DFT code projects the states on free atoms' orbitals, made orthogonal by Löwdin's method, and our own script averages over energy, so counts and shares are approximate.", "A shell's centre is the mean energy of the middle 80% of its filled states, over all its element's atoms, and its marks are the means around their 10% and 90% points. Its count includes its share of the bonds, so a formally empty shell has one too.", "What a shell has below the lowest energy that is counted, as in the 2s bands of N, O and F, is left out, so its count can be short.", "In our tests against measurement (in arXiv:1505.05245 and arXiv:2007.11150), r²SCAN put the d states of Zn and Cd 1.6 to 3.2 eV too high.", "The shares of the highest filled and the lowest empty state are means over any states that are degenerate with them. Those within 0.3 eV can differ, since a flatter band nearby can outweigh that state.", "The rest of the states lies in shells that aren't named, such as most elements' outer s, or in no orbital, as between the atoms. Most metals' empty p shells aren't projected on, so their neighbours' counts and shares take in part of that weight.", "These states are calculated without spin–orbit coupling, which would split Bi 6p and Tl 6p.", "The remaining notes are on the crystal's structure and ground state.", "The gap of an oxide of Zn, Cd, In or tetravalent Sn in r²SCAN is often half the real one."], "caution": "Some of these results are doubtful; see the notes after them.", "values": {"filled_shells": {"Tl 6s": {"electrons_per_atom": 0.8, "centre_eV": -5.28, "lower_mark_eV": -8.9, "upper_mark_eV": -2.9}, "Tl 6p": {"electrons_per_atom": 0.8, "centre_eV": -2.96, "lower_mark_eV": -5.4, "upper_mark_eV": -1.3}, "Bi 6s": {"electrons_per_atom": 1.0, "centre_eV": -8.64, "lower_mark_eV": -10.2, "upper_mark_eV": -6.2}, "Bi 6p": {"electrons_per_atom": 1.1, "centre_eV": -3.76, "lower_mark_eV": -6.4, "upper_mark_eV": -2.0}, "Cd 4d": {"electrons_per_atom": 9.9, "centre_eV": -6.26, "lower_mark_eV": -6.6, "upper_mark_eV": -4.9}, "O 2p": {"electrons_per_atom": 5.1, "centre_eV": -1.9, "lower_mark_eV": -5.4, "upper_mark_eV": -0.4}}, "shares_within_0.3_eV_of_the_valence_band_top_percent": {"O 2p": 91, "Cd 4d": 5, "the rest": 4}, "shares_within_0.3_eV_of_the_conduction_band_bottom_percent": {"O 2p": 46, "Tl 6s": 10, "Bi 6s": 9, "Cd 4d": 1, "the rest": 34}, "shares_of_the_highest_filled_state_percent": {"O 2p": 90, "Cd 4d": 2, "the rest": 8}, "shares_of_the_lowest_empty_state_percent": {"O 2p": 51, "Tl 6s": 8, "Bi 6s": 7, "the rest": 33}}, "structure": {"cell": {"a": 5.648, "b": 5.756, "c": 9.999, "beta": 123.96}, "sites": [["Tl", "2a", 0, 0, 0], ["Bi", "2d", 0.5, 0, 0.5], ["Cd", "4e", 0.2307, 0.0455, 0.7397], ["O", "4e", 0.1319, 0.1796, 0.4454], ["O", "4e", 0.2371, 0.7022, 0.4145], ["O", "4e", 0.3923, 0.0841, 0.2653]], "relaxed_in": "r²SCAN", "starting_structure": "a calculated one from the Alexandria database"}, "ground_state": {"method": "r²SCAN", "program": "our DFT code", "energy_above_hull_meV_per_atom": 21, "magnetic_order": "none"}, "notes_on_the_results": {"notes": ["Energies are from the valence-band top, and states are counted down to −12 eV, or −17 for Tl 6s, Bi 6s and Cd 4d. A shell may have gaps between its marks, so its centre is a mean and needn't be a level. Weight in a distant band can pull a mark far out, and the centre too.", "At the conduction-band bottom the band is so light that few k-points lie near it, so the shares within 0.3 eV of it may be off by 10 points.", "The remaining notes are on the crystal's structure and ground state.", "The crystal lies 21 meV per atom above another structure of this formula, one from our own calculations in space group R3."]}, "run_times": {"this_property": ["Our DFT code, r²SCAN single point with density of states (20 atoms, 210 k-points, 700-point k-mesh for the density of states): 55 s on 16 vCPUs (Intel Xeon)."]}}